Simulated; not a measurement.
{"formula": "NbF5", "space_group": "C2/m", "property": "effective masses", "method": {"name": "r²SCAN+rVV10 without spin–orbit coupling or phonons, as the bare bands' conductivity masses, averaged over each edge's carriers at 300 K", "program": "The DFT code and BoltzTraP2 26.3.1"}, "notes": ["A carrier's mass is the harmonic mean over directions.", "The distance to the next band is the least at one k-point, among the states within 0.1 eV of the edge.", "Values are capped at 50 mₑ. A heavier mass is only rough, and the interpolation's noise can make it far too light.", "Coordinates of k are in the reciprocal axes of the conventional cell.", "The remaining notes are on the crystal's structure and ground state.", "In a crystal of molecules, the gap in r²SCAN+rVV10 was typically 35 to 45% narrower than by G₀W₀ in our tests."], "structure": {"cell": {"a": 9.361, "b": 14.164, "c": 4.869, "beta": 98.75}, "sites": [["Nb", "4g", 0, 0.2061, 0], ["Nb", "4i", 0.2633, 0, 0.7387], ["F", "4i", 0.1273, 0, 0.4196], ["F", "4i", 0.3497, 0, 0.1117], ["F", "8j", 0.1138, 0.1873, 0.3436], ["F", "8j", 0.1218, 0.2911, 0.8718], ["F", "8j", 0.1237, 0.0966, 0.8788], ["F", "8j", 0.1277, 0.4017, 0.3585]], "relaxed_in": "r²SCAN+rVV10", "starting_structure": "a calculated one from the Materials Project"}, "values": {"electron_mass_mₑ": 5.7, "electron_masses_by_direction_mₑ": {"at 20° from a": 3.7, "along b": 4.2, "at 20° from the normal to the ab plane": "over 50"}, "electron_density_of_states_mass_mₑ": 6.7, "effective_density_of_conduction_states_at_300_K_per_cm3": 4.3e+20, "conduction_bottom_at": "zone-boundary point k = (0, 1, 0)", "distance_to_the_next_conduction_band_eV": 0.26, "hole_mass_mₑ": 35, "hole_masses_by_direction_mₑ": {"at 18° from [10−1]": 22, "at 17° from [101]": 36, "along b": "over 50"}, "hole_density_of_states_mass_mₑ": 33, "effective_density_of_valence_states_at_300_K_per_cm3": 4.9e+21, "valence_top_at": "zone-boundary point k = (0, 1, 0.5)", "distance_to_the_next_valence_band_eV": 0.0}, "ground_state": {"method": "r²SCAN+rVV10", "program": "dft", "energy_above_hull_meV_per_atom": 0, "magnetic_order": "none"}, "notes_on_the_results": {"notes": ["Electrons, whose edge lies at the zone-boundary point k = (0, 1, 0): 3.72 mₑ at 20° from a, 4.23 along b and 53 at 20° from the normal to the ab plane, with a harmonic mean of 5.72. Their density-of-states mass, with all bands and valleys, is 6.68 mₑ. At the edge's own wavevector, the next band lies 0.45 eV higher. Among the states within 0.1 eV of the edge, that vertical distance falls to about 0.26 eV.", "Holes, whose edge lies at the zone-boundary point k = (0, 1, 0.5): 22.1 mₑ at 18° from [10−1], 36.0 at 17° from [101] and 75 along b, with a harmonic mean of 34.7. Their density-of-states mass, with all bands and valleys, is 33.5 mₑ. At the edge's own wavevector, the next band lies 0.03 eV lower. Among the states within 0.1 eV of the edge, that vertical distance falls to zero."], "on_the_method": {"known_error": "We have no test on crystals of molecules or on bands as narrow as its electrons' and holes', whose masses depend strongly on the functional, and whose real carriers often hop as small polarons."}}, "run_times": {"this_property": ["r²SCAN+rVV10 single point with band energies, 5 runs (24 atoms, 36 k-points): from 9 s (bands at 54 k-points) to 29 s (bands at 320 k-points) on 16 vCPUs (AMD EPYC), summing to 1.7 min.", "r²SCAN+rVV10 single point with band energies (24 atoms, 36 k-points, bands at 1 k-point): 13 s on 4 vCPUs (AMD EPYC).", "BoltzTraP2, band interpolation and Boltzmann transport (24 atoms, 17 bands, 336 irreducible k-points): 7 s on 4 vCPUs (Intel Xeon).", "Together these used 29 vCPU-minutes."]}}